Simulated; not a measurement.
{"fragment": "SiClF", "formula": "SiClF", "face": "Mo₅Si₃(110)", "about": "Part of a network of reactions for the thermal atomic layer deposition of Mo5Si3 on itself. The slab was cut from the crystal at rev-vdW-DF2's lattice (a = 9.661, c = 4.905 Å), and is 6.8 Å thick, with its lowest 39% of atoms held and Si outermost. In rev-vdW-DF2 it had the lowest surface energy of 18 endings of 3 low-index faces that aren't polar, each in its smallest cell, at chemical potentials midway between those of the film's equilibria with its two neighbouring solids. In rev-vdW-DF2's tests of this slab with Cl, CO and an adatom, a finer k-mesh than the energies' moved an energy of adsorption by up to 0.01 eV (0.7%), a wider cell (where the site was the same) by 0.010 eV (0.5%), and more held layers by 0.11 eV (5.8%), where the percentages are of those energies' mean size.", "method": "Plane-wave PAW DFT. rev-vdW-DF2 made the structures and vibrations, from starts that learned potentials proposed, and r²SCAN+rVV10, optB88-vdW and RPBE are single points on those structures. optB88-vdW is close kin to rev-vdW-DF2, so their agreement shows little, and RPBE has no dispersion, so it binds large fragments too weakly. A star marks what is adsorbed. Each fragment is alone in its cell on a clean face, where a film that grows is crowded and rough. Energies are electronic, with no zero-point energy unless they say so. The slab is Mo30Si24, with its lowest 21 atoms held, in a cell of 1.01 nm² by 22.5 Å, with a dipole correction. Its k-mesh is 2×2 shifted for structures and 3×3 for energies, which are extrapolated from a Gaussian smearing of 0.2 eV. Each energy had a search for lower electronic states. rev-vdW-DF2's also tested for a magnet, and the other methods have spin only where it found one. Free molecules and solids were relaxed in rev-vdW-DF2 too, in cells and meshes of their own, and each method has one cutoff for them and the slab. Atoms count as bonded within 1.22 times the sum of their covalent radii plus 0.1 Å, and hollows of different stacking aren't told apart. Wavenumbers are with the slab held still, so by the reduced mass the stretch of a bond to one of its atoms is too low, by up to about half where that atom is much the lighter.", "search": "The learned potential PET-MAD relaxed 112 starts, which were made by docking it at random sites. It then tried 64 changes to the lowest. Another learned potential relaxed 144 more starts. DFT relaxed 3 of the proposed structures.", "known_errors": ["Against 9 binding energies of H, O and small molecules on Ru, Rh and Ir, derived from measurements, the mean absolute error was 0.33 eV (29% of the mean size) in rev-vdW-DF2, 0.49 (43%) in r²SCAN+rVV10, 0.33 (29%) in optB88-vdW and 0.29 (25%) in RPBE. In rev-vdW-DF2, all of them were too strong. RPBE's error is mostly that of NH₃ and two alkanes, which it binds too weakly or not at all. In rev-vdW-DF2, 7 differences between them of over 0.2 eV (0.61 on average) were 25% off, and 100% had the right sign. So rev-vdW-DF2 missed our pass mark (0.2 eV and 25%, with differences under 50% off and 85% right in sign). Trends between faces are barely tested. No measured case had a halogen, a precursor or a large ligand, or was on Mo or a compound.", "A random 75 early fragments were searched again, about three times as hard and from another seed. In rev-vdW-DF2 that found a state over 0.1 eV lower (3% of a mean formation energy) in 6 of them, by at most 0.8 eV. The larger ones among them had had about 50 to 65 starts on PET-MAD, where later ones have 112."], "first_starts_that_became_something_else_on_PET-MAD": {"SiF* + Cl*": 12, "SiCl* + F*": 1, "Cl* + F* + Si*": 1}, "formation_energy_eV": {"reaction": "HF(g) + SiH4(g) + HCl(g) → SiClF* + 3 H2(g)", "rev-vdW-DF2": -3.02, "r²SCAN+rVV10": -3.11, "optB88-vdW": -3.09, "RPBE": -2.26, "range": "0.85 eV, 30% of their mean size (0.09 eV without RPBE)", "signs": "agree"}, "in_rev-vdW-DF2": {"bonded": "Si to 2 Mo", "bonds_to_the_slab_Å": {"Si2–Mo(s)": [2.5, 2.5]}, "own_bonds_Å": {"F1–Si2": 1.62, "Si2–Cl3": 2.09}, "bader_charge_e": -0.22, "bader_charges_e": {"F1": -0.86, "Si2": 1.38, "Cl3": -0.74}, "work_function_eV": {"clean": 4.92, "with_it": 5.43}, "d_band_centre_of_the_bonded_atoms_when_clean_eV": -0.32, "largest_move_of_a_slab_atom_Å": 0.15, "wavenumbers_cm-1": "37 61 100 126 185 215 289 502 804", "poses_and_their_eV_above_it_on_the_structures_mesh": [["Si to 2 Mo", 0.0], ["Si to 1 Mo and 1 Si", 0.48], ["Si to 1 Mo and 1 Si", 0.5]], "structure_Å": "F1 0.00 0.00 2.23; Si2 0.92 -0.85 1.19; Cl3 2.12 -1.96 2.50; Mo(s) 1.85 0.20 -0.88; Mo(s) -0.06 -1.86 -0.88"}, "run_times": ["a search for a fragment's poses with the learned potential PET-MAD (57 atoms): 376 s on 16 vCPUs (AMD EPYC).", "relaxations with a learned potential, and not DFT (57 atoms): 19 s on one shared H100.", "rev-vdW-DF2 relaxation of a slab, 4 runs (54 to 57 atoms): 20 to 100 s each on 16 vCPUs (AMD EPYC, Intel Xeon).", "rev-vdW-DF2 single point on a slab, with a search for lower electronic states, 3 runs (54 to 57 atoms): 14 to 130 s each on 16 vCPUs (AMD EPYC, Intel Xeon).", "r²SCAN+rVV10 single point on a slab, with a search for lower electronic states, 2 runs (54 to 57 atoms): 105 to 157 s each on 16 vCPUs (AMD EPYC, Intel Xeon).", "optB88-vdW single point on a slab, with a search for lower electronic states, 2 runs (54 to 57 atoms): 19 to 42 s each on 16 vCPUs (AMD EPYC).", "RPBE single point on a slab, with a search for lower electronic states, 2 runs (54 to 57 atoms): 16 to 44 s each on 16 vCPUs (AMD EPYC, Intel Xeon).", "rev-vdW-DF2 force constants of an adsorbate by finite differences in the DFT code (57 atoms): 209 s on 16 vCPUs (AMD EPYC)."]}